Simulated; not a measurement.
{"formula": "K3Cd2SbO6", "space_group": "C2/m", "property": "point defect", "of": {"defect": "Cd on K's site", "site": ["K", "2a", 0, 0, 0]}, "method": {"name": "r²SCAN supercell at one k-point, searched from several starting structures in PBEsol, corrected for its size, and set against HSE06's band edges", "program": "VASP 6.6.1, with our DFT code for the band edges and the permittivity, and pydefect 0.10.1 for the correction"}, "notes": ["Charges from +1 to −1 were calculated, in a supercell of 60 atoms whose images lie 9.8 Å apart. There, at one mean-value k-point, away from Γ, VASP relaxed twelve defect structures with PBEsol, and then, with r²SCAN, the best at each charge that the defect held. A relaxation stops, often at its first step in the second functional, once it is predicted to gain under 4 meV more in the first or 8 meV in the second, and that gain is counted. One that runs out of steps may have up to 50 meV left. The size correction (after Kumagai and Oba) uses a static permittivity of 7.8 to 11.8 by axis. Of two sites it is on the one that is lowest at a charge of +1, by 0.01 eV in PBEsol. Its other charges were started only there, and on another site its levels may differ.", "The remaining notes are on the crystal's structure and ground state.", "The gap of an oxide of Zn, Cd, In or tetravalent Sn in r²SCAN is often half the real one."], "caution": "Some of these results are doubtful; see the notes after them.", "structure": {"cell": {"a": 5.797, "b": 10.029, "c": 6.353, "beta": 107.64}, "sites": [["K", "2a", 0, 0, 0], ["K", "4g", 0, 0.324, 0], ["Cd", "4h", 0, 0.1659, 0.5], ["Sb", "2d", 0, 0.5, 0.5], ["O", "4i", 0.2735, 0, 0.6895], ["O", "8j", 0.2084, 0.3542, 0.6859]], "relaxed_in": "r²SCAN", "starting_structure": "a calculated one from the Alexandria database"}, "values": {"host_band_gap_eV": 3.33, "stable_charges": [1], "further_charges_may_be_stable": true, "transition_levels": [], "formation_energy_with_fermi_level_at_valence_band_top_eV": {"+1": -1.86}, "formation_energy_with_fermi_level_in_mid_gap_eV": -0.2, "growth_for_these_energies": {"favours_the_defect": "most", "chemical_potentials_from_elements_at_0_K_eV": {"Cd": -0.02, "K": -1.39}, "in_equilibrium_with": ["solid CdO from the Materials Project", "solid KSbO₂ from the Materials Project"]}, "opposite_growth": {"chemical_potentials_from_elements_at_0_K_eV": {"Cd": -1.55, "K": -1.37}, "in_equilibrium_with": ["O₂ gas at 1000 K and 1 bar", "solid K₅SbO₅ (structure by analogy)"], "adds_to_formation_energy_eV": 1.55}}, "ground_state": {"method": "r²SCAN", "program": "our DFT code", "energy_above_hull_meV_per_atom": 0, "magnetic_order": "none"}, "notes_on_the_results": {"notes": ["Aligned by the mean electrostatic potential, HSE06's valence-band top lies 0.76 eV below r²SCAN's, and its conduction-band bottom 0.24 eV above r²SCAN's, whose gap is 2.32 eV with the supercell's settings. These values leave out spin–orbit coupling, which hardly changes the ground state's gap. Unless it is said below, a deep level stays put while those edges move, so its depth changes by that edge's shift.", "At a charge of +1, it has 6 O at 2.33 to 2.86 Å, where K had 6 O at 2.63 to 2.88 Å. At a charge of −1, it has 6 O at 2.62 to 2.97 Å, where K had 6 O at 2.63 to 2.88 Å.", "At a charge of −1, but for the move of the conduction-band bottom to HSE06's, electrons are bound hardly more deeply than in the perfect crystal, if at all, and may lie on the host. So that charge isn't counted. Whether a charge more negative than +1 is stable isn't known, since that turns on an energy that this method can't give.", "These numbers aren't settled, and are only for information. With the Fermi level at the valence-band top, the formation energy came out at 4.38 eV at a charge of −1. Counted from the valence-band top, the runs put the level (+1/−1) at 3.12 eV.", "O₂ is taken as no richer than at 1000 K and 1 bar, and all else is at 0 K. With the Fermi level less than 1.86 eV above the valence-band top its energy is below zero, so it would form until it had pushed the Fermi level back.", "Only the nearest neighbours are listed, so longer bonds may be left out. HSE06 often makes so wide a gap too narrow, by a few tenths of an eV or, in the widest, by over 2 eV, so levels may lie further from one edge or both than is given, and one just inside the true gap may be missed. The edges' error also passes into the formation energies of charged states, and of those with a shallow or localised carrier."], "on_the_method": {"known_error": "This sort of defect wasn't checked systematically, but donors' levels deeper than 0.1 eV were 0.4 eV from measured ones on average, and anion vacancies' 0.6 eV; formation energies were 0.5 eV off for Schottky and Frenkel pairs, nearly all in halides, and a like calculation of neutral oxygen vacancies was 0.8 eV off."}}, "run_times": {"this_property": ["Our DFT code, r²SCAN single point (12 atoms, 60 k-points): 20 s on 4 vCPUs (Intel Xeon Platinum 8259CL).", "Our DFT code, HSE06 single point with band energies (12 atoms, 63 k-points, bands at 4 k-points): 2.4 min on 16 vCPUs (Intel Xeon).", "Our DFT code, r²SCAN single point with band energies (12 atoms, 5×5×5 k-mesh, bands at 4 k-points): 20 s on 4 vCPUs (Intel Xeon).", "Our DFT code, r²SCAN DFPT Γ-point phonons, permittivity and Born charges with their ground state (12 atoms, 100 k-points, further k-points of its own for the field's response): 39 s on 16 vCPUs (Intel Xeon).", "pydefect, finite-size charge corrections, 14 runs: 1 to 2 s each on 4 vCPUs (AMD EPYC), summing to 26 s.", "Its runs, timed or not, include those on the perfect crystal, and any on an element, but not those behind its hull of competing phases."]}}